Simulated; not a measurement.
{"formula": "CuGePS", "space_group": "R3m", "property": "point defect", "of": {"defect": "N on S's site"}, "method": {"name": "HSE06 supercell at one k-point, with the atoms held where r²SCAN left them after a search in PBEsol, and corrected for its size", "program": "VASP 6.6.1, with our DFT code for the band gap and the permittivities, our DFT code for the step to the valence-band top, and pydefect 0.10.1 for the correction", "known_error": "Only two deep acceptors' levels were checked, which were 0.06 and 0.13 eV deeper than measured; those tests had no host whose gap r²SCAN closes. Any check of this hybrid's levels against measurement, here or in the notes, used r²SCAN's step from the supercell's highest filled level to the valence-band top. None was repeated with the hybrid's own step, which is used here. That step is calculated in our DFT code, and is taken to be the same in VASP."}, "notes": ["Only the nearest neighbours are listed, so longer bonds may be left out.", "The remaining notes are on the crystal's structure and ground state.", "r²SCAN puts Cu's and Ag's filled d levels too high, so such a compound's gap is typically 0.6 to 1.1 eV too narrow, and can close."], "caution": "Some of these results are doubtful; see the notes after them.", "values": {"host_band_gap_eV": 0.64, "stable_charges": [0, -1], "transition_levels": [{"charges": "0/-1", "above_valence_band_eV": null, "below_conduction_band_eV": null}]}, "structure": {"cell": {"a": 3.747, "c": 18.463}, "sites": [["Cu", "3a", 0, 0, 0], ["Ge", "3a", 0, 0, 0.4928], ["P", "3a", 0, 0, 0.8798], ["S", "3a", 0, 0, 0.3731]], "relaxed_in": "r²SCAN", "starting_structure": "a calculated one, made by putting other elements into a structure from the Materials Project or the Crystallography Open Database and relaxing it with the learned potential PET-OMat"}, "ground_state": {"method": "r²SCAN", "program": "our DFT code", "energy_above_hull_meV_per_atom": 0, "magnetic_order": "none"}, "notes_on_the_results": {"notes": ["Charges from +1 to −1 were calculated, in a supercell of 48 atoms whose images lie 9.9 Å apart. There, at one mean-value k-point, away from Γ, VASP relaxed seven defect structures with PBEsol, and then, with r²SCAN, the best at each charge that the defect held. A relaxation stops, often at its first step in the second functional, once it is predicted to gain under 4 meV more in the first or 8 meV in the second, and that gain is counted. One that runs out of steps may have up to 50 meV left. The size correction (after Kumagai and Oba) uses a static permittivity of 11.7 to 13.2 by axis, from our DFT code's perturbation theory with r²SCAN. That functional gives this crystal next to no gap, so the permittivity is a rough one, from a coarse k-mesh that avoids the points of high symmetry.", "VASP then ran HSE06 on three of the defect's structures and on the perfect cell, with the atoms held. Those are the states that were stable in r²SCAN or might become so, and the hybrid hasn't tested any other charge. The valence-band top is the perfect cell's highest level, moved by HSE06's own step from its k-point to the true top, and the gap of 0.6 eV is HSE06's by our DFT code. The step from the perfect cell's highest filled level to the valence-band top is 0.30 eV, by two HSE06 runs in our DFT code on r²SCAN's structures: the perfect supercell at its one k-point, and the crystal's own cell on a k-mesh. Having only one k-point shifts that level, usually downwards through the exact exchange, and counting the step from it cancels that error.", "A carrier is widely spread in the hybrid. In so small a cell its exchange with itself and the size correction then make its level too deep, so that isn't settled. In our tests such acceptors came out 0.15 to 0.35 eV deeper than measured.", "As the Fermi level rises through the gap, the defect's charge goes from 0 to −1. (0/−1) isn't settled, and came out 0.17 eV above the valence-band top and 0.47 eV below the conduction-band bottom. No positive state was found to be stable in the gap (though the crossing (+1/0) lies only 0.29 eV inside the valence band).", "At a charge of −1, it has 1 Ge at 1.81 Å and 3 Cu at 1.99 Å, where S had 1 Ge at 2.21 Å and 3 Cu at 2.28 Å. At a charge of 0, with one unpaired electron and 53% of the atoms' spin on one N and three Cu, it has 1 Ge at 1.82 Å and 3 Cu at 1.99 Å, where S had 1 Ge at 2.21 Å and 3 Cu at 2.28 Å.", "At a charge of 0 a carrier has a wide orbital, which in so small a cell gains up to 0.15 eV too much by exchange with itself, so it may be bound that much less."]}, "run_times": {"this_property": ["Our DFT code, r²SCAN single point, 2 runs (4 atoms): 5 s (108 k-points) and 19 s (2,916 k-points) on 4 vCPUs (AMD EPYC).", "Our DFT code, HSE06 single point with band energies, 2 runs (4 atoms, 196 k-points): 21 s (bands at 1 k-point) and 25 s (bands at 3 k-points) on 16 vCPUs (AMD EPYC).", "Our DFT code, HSE06 single point (4 atoms, 196 k-points): 13 s on 16 vCPUs (AMD EPYC).", "Our DFT code, r²SCAN single point with band energies (4 atoms, 256 k-points, bands at 4 k-points): 6 s on 4 vCPUs (AMD EPYC).", "Our DFT code, r²SCAN DFPT permittivity and Born charges with their ground state (4 atoms, 108 k-points): 81 s on 4 vCPUs (AMD EPYC).", "Our DFT code, r²SCAN DFPT Γ-point phonons with their ground state (4 atoms, 108 k-points): 3.5 min on 4 vCPUs (AMD EPYC).", "pydefect, finite-size charge corrections, 9 runs: 2 to 3 s each on 4 vCPUs (Intel Xeon), summing to 21 s.", "Our DFT code, HSE06 single point of the perfect supercell for the step to the valence-band top (48 atoms, 1 k-point): 24 s on 16 vCPUs (Intel Xeon).", "Our DFT code, HSE06 single point with band edges for the step to the valence-band top (4 atoms, 256 k-points): 21 s on 16 vCPUs (Intel Xeon).", "Its runs, timed or not, include those on the perfect crystal, and the semilocal search for the defect's structures."]}}